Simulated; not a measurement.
{"series": "exchange with a surface group, as the crystal changes (reaction: H₂O(g) + H* → OH* + H₂(g); face: (0001); cover of the other sites: H; other atom's group: H)", "what_changes": "the crystal", "about": "These values are gathered from the members' own records, and the series may have further members that aren't given here. A pair of members is compared in the methods that have both. The methods disagree on it if two put it in opposite orders, each by more than any stated margin, and it's otherwise too close to tell if one is within that margin. Signs are counted likewise. A percentage is null where the mean size is within the margin. Agreement between methods doesn't show that they're right.", "quantities": [{"quantity": "the largest rise on the whole way from the reactants to the products, any desorption included, in eV", "methods_and_checks": ["Plane-wave PAW DFT on slabs in the DFT code, with no zero-point terms. A learned potential proposed the structures, r²SCAN+rVV10 converged them, and any other method is a single point on those. This sort of step hasn't been checked against measurements. Where 17 of our saddles' energies from the gas were set against experiments, mostly for small molecules on silicon and metals, r²SCAN+rVV10 was off by 0.38 eV on average (70% of their mean size), and too low in 16. On the same structures the error was 0.30 eV (55%) in rev-vdW-DF2, 0.28 eV (51%) in RPBE. RPBE has no dispersion term, so can put a state that dispersion binds, as it does a large adsorbed molecule, far too high. The methods' agreement is therefore also counted without it."], "members": [{"member": "AlN, at a surface Al atom, with one top atom in four uncovered", "note": "Only a later part of the step has a saddle."}, {"member": "GaN, at a surface Ga atom, with one top atom in four uncovered", "note": "Its own record lists a doubt. One of its bonds parts where no saddle was located, so its value may be too low.", "r²SCAN+rVV10": 0.96, "HSE06-D3(BJ)": 1.04, "rev-vdW-DF2": 0.83, "RPBE": 0.79, "ωB97M-V": 1.0}, {"member": "InN, at a surface In atom, with one top atom in four uncovered", "r²SCAN+rVV10": 0.68, "HSE06-D3(BJ)": 0.79, "rev-vdW-DF2": 0.62, "RPBE": 0.63, "ωB97M-V": 0.84}], "agreement": {"margin": 0.03, "all methods but RPBE": {"on_each_member's_sign": {"agree": 2, "disagree": 0}, "on_each_pair's_order": {"agree": 1, "disagree": 0}}, "all methods": {"on_each_member's_sign": {"agree": 2, "disagree": 0}, "on_each_pair's_order": {"agree": 1, "disagree": 0}}, "HSE06-D3(BJ) against r²SCAN+rVV10": {"on_each_member's_sign": {"agree": 2, "disagree": 0}, "on_each_pair's_order": {"agree": 1, "disagree": 0}, "mean_difference": 0.095, "mean_absolute_difference_as_percent_of_the_mean_size": 11.6, "mean_absolute_difference_in_changes_between_members_as_percent_of_their_mean_size": 10.7}, "rev-vdW-DF2 against r²SCAN+rVV10": {"on_each_member's_sign": {"agree": 2, "disagree": 0}, "on_each_pair's_order": {"agree": 1, "disagree": 0}, "mean_difference": -0.095, "mean_absolute_difference_as_percent_of_the_mean_size": 11.6, "mean_absolute_difference_in_changes_between_members_as_percent_of_their_mean_size": 25.0}, "ωB97M-V against r²SCAN+rVV10": {"on_each_member's_sign": {"agree": 2, "disagree": 0}, "on_each_pair's_order": {"agree": 1, "disagree": 0}, "mean_difference": 0.1, "mean_absolute_difference_as_percent_of_the_mean_size": 12.2, "mean_absolute_difference_in_changes_between_members_as_percent_of_their_mean_size": 42.9}, "RPBE against r²SCAN+rVV10": {"on_each_member's_sign": {"agree": 2, "disagree": 0}, "on_each_pair's_order": {"agree": 1, "disagree": 0}, "mean_difference": -0.11, "mean_absolute_difference_as_percent_of_the_mean_size": 13.4, "mean_absolute_difference_in_changes_between_members_as_percent_of_their_mean_size": 42.9}}}, {"quantity": "the adsorption energy, in eV", "methods_and_checks": ["Plane-wave PAW DFT on slabs in the DFT code, with no zero-point terms. A learned potential proposed the structures, r²SCAN+rVV10 converged them, and any other method is a single point on those. This sort of step hasn't been checked against measurements. Where 17 of our saddles' energies from the gas were set against experiments, mostly for small molecules on silicon and metals, r²SCAN+rVV10 was off by 0.38 eV on average (70% of their mean size), and too low in 16. On the same structures the error was 0.30 eV (55%) in rev-vdW-DF2, 0.28 eV (51%) in RPBE. RPBE has no dispersion term, so can put a state that dispersion binds, as it does a large adsorbed molecule, far too high. The methods' agreement is therefore also counted without it."], "members": [{"member": "AlN, at a surface Al atom, with one top atom in four uncovered", "note": "Its own record lists a doubt. Its path starts with one bond already parted, for which no saddle was located.", "r²SCAN+rVV10": -2.21, "HSE06-D3(BJ)": -2.13, "rev-vdW-DF2": -1.97, "RPBE": -1.48, "ωB97M-V": -2.16}, {"member": "GaN, at a surface Ga atom, with one top atom in four uncovered", "note": "Its own record lists a doubt.", "r²SCAN+rVV10": -1.41, "HSE06-D3(BJ)": -1.34, "rev-vdW-DF2": -1.18, "RPBE": -0.7, "ωB97M-V": -1.4}, {"member": "InN, at a surface In atom, with one top atom in four uncovered", "r²SCAN+rVV10": -1.17, "HSE06-D3(BJ)": -1.11, "rev-vdW-DF2": -0.96, "RPBE": -0.56, "ωB97M-V": -1.18}], "agreement": {"margin": 0.03, "all methods but RPBE": {"on_each_member's_sign": {"agree": 3, "disagree": 0}, "on_each_pair's_order": {"agree": 3, "disagree": 0}}, "all methods": {"on_each_member's_sign": {"agree": 3, "disagree": 0}, "on_each_pair's_order": {"agree": 3, "disagree": 0}}, "HSE06-D3(BJ) against r²SCAN+rVV10": {"on_each_member's_sign": {"agree": 3, "disagree": 0}, "on_each_pair's_order": {"agree": 3, "disagree": 0}, "mean_difference": 0.07, "mean_absolute_difference_as_percent_of_the_mean_size": 4.4, "mean_absolute_difference_in_changes_between_members_as_percent_of_their_mean_size": 1.9}, "rev-vdW-DF2 against r²SCAN+rVV10": {"on_each_member's_sign": {"agree": 3, "disagree": 0}, "on_each_pair's_order": {"agree": 3, "disagree": 0}, "mean_difference": 0.227, "mean_absolute_difference_as_percent_of_the_mean_size": 14.2, "mean_absolute_difference_in_changes_between_members_as_percent_of_their_mean_size": 2.9}, "ωB97M-V against r²SCAN+rVV10": {"on_each_member's_sign": {"agree": 3, "disagree": 0}, "on_each_pair's_order": {"agree": 3, "disagree": 0}, "mean_difference": 0.0167, "mean_absolute_difference_as_percent_of_the_mean_size": 1.5, "mean_absolute_difference_in_changes_between_members_as_percent_of_their_mean_size": 5.8}, "RPBE against r²SCAN+rVV10": {"on_each_member's_sign": {"agree": 3, "disagree": 0}, "on_each_pair's_order": {"agree": 3, "disagree": 0}, "mean_difference": 0.683, "mean_absolute_difference_as_percent_of_the_mean_size": 42.8, "mean_absolute_difference_in_changes_between_members_as_percent_of_their_mean_size": 11.5}}}, {"quantity": "the reaction energy, in eV", "methods_and_checks": ["Plane-wave PAW DFT on slabs in the DFT code, with no zero-point terms. A learned potential proposed the structures, r²SCAN+rVV10 converged them, and any other method is a single point on those. This sort of step hasn't been checked against measurements. Where 17 of our saddles' energies from the gas were set against experiments, mostly for small molecules on silicon and metals, r²SCAN+rVV10 was off by 0.38 eV on average (70% of their mean size), and too low in 16. On the same structures the error was 0.30 eV (55%) in rev-vdW-DF2, 0.28 eV (51%) in RPBE. RPBE has no dispersion term, so can put a state that dispersion binds, as it does a large adsorbed molecule, far too high. The methods' agreement is therefore also counted without it."], "members": [{"member": "AlN, at a surface Al atom, with one top atom in four uncovered", "note": "Its own record lists a doubt.", "r²SCAN+rVV10": -1.79, "HSE06-D3(BJ)": -1.6, "rev-vdW-DF2": -1.65, "RPBE": -1.35, "ωB97M-V": -1.7}, {"member": "GaN, at a surface Ga atom, with one top atom in four uncovered", "note": "Its own record lists a doubt.", "r²SCAN+rVV10": -0.45, "HSE06-D3(BJ)": -0.29, "rev-vdW-DF2": -0.38, "RPBE": -0.09, "ωB97M-V": -0.37}, {"member": "InN, at a surface In atom, with one top atom in four uncovered", "r²SCAN+rVV10": -0.66, "HSE06-D3(BJ)": -0.42, "rev-vdW-DF2": -0.54, "RPBE": -0.28, "ωB97M-V": -0.54}], "agreement": {"margin": 0.03, "all methods but RPBE": {"on_each_member's_sign": {"agree": 3, "disagree": 0}, "on_each_pair's_order": {"agree": 3, "disagree": 0}}, "all methods": {"on_each_member's_sign": {"agree": 3, "disagree": 0}, "on_each_pair's_order": {"agree": 3, "disagree": 0}}, "HSE06-D3(BJ) against r²SCAN+rVV10": {"on_each_member's_sign": {"agree": 3, "disagree": 0}, "on_each_pair's_order": {"agree": 3, "disagree": 0}, "mean_difference": 0.197, "mean_absolute_difference_as_percent_of_the_mean_size": 20.3, "mean_absolute_difference_in_changes_between_members_as_percent_of_their_mean_size": 6.0}, "rev-vdW-DF2 against r²SCAN+rVV10": {"on_each_member's_sign": {"agree": 3, "disagree": 0}, "on_each_pair's_order": {"agree": 3, "disagree": 0}, "mean_difference": 0.11, "mean_absolute_difference_as_percent_of_the_mean_size": 11.4, "mean_absolute_difference_in_changes_between_members_as_percent_of_their_mean_size": 5.2}, "ωB97M-V against r²SCAN+rVV10": {"on_each_member's_sign": {"agree": 3, "disagree": 0}, "on_each_pair's_order": {"agree": 3, "disagree": 0}, "mean_difference": 0.0967, "mean_absolute_difference_as_percent_of_the_mean_size": 10.0, "mean_absolute_difference_in_changes_between_members_as_percent_of_their_mean_size": 3.0}, "RPBE against r²SCAN+rVV10": {"on_each_member's_sign": {"agree": 3, "disagree": 0}, "on_each_pair's_order": {"agree": 3, "disagree": 0}, "mean_difference": 0.393, "mean_absolute_difference_as_percent_of_the_mean_size": 40.7, "mean_absolute_difference_in_changes_between_members_as_percent_of_their_mean_size": 6.0}}}]}